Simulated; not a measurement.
{"formula": "Y2MgRh3", "space_group": "P-3m1", "property": "relaxed structure and formation energy", "method": {"name": "r²SCAN", "program": "dft", "known_error": "On alloys and other crystals with few anions or none in our tests, it missed measured formation enthalpies by 0.05 eV per atom and volumes by 1.5% on average. Its competing phases and elements may have used any of our builds. Put on one zero, their energies agreed within 0.13 meV per atom in nine of ten, but about one magnetic run in fifty ended in another state."}, "notes": ["A learned potential took the relaxation's first steps, and DFT finished it. No distortion of lower symmetry was looked for, except any that an order of spins or orbitals brings, so the crystal may be unstable against one.", "The hull is built from a list of measured and predicted phases of these elements, in the same method. Most of those were relaxed by a learned potential and then loosely by DFT, which in a few left the potential's cell as it was.", "In our tests the cohesive energies of 22 transition metals missed by 0.4 eV per atom on average, and a compound carries its elements' errors in proportion.", "The states at the Fermi level are averaged over about 0.1 eV.", "A label such as Y1 counts that element's sites, in the structure's order.", "The formation energy is relative to hcp Y (ferromagnetic in r²SCAN, unlike the real metal; the moments lower that metal by about 40 meV per Y atom), hcp Mg and fcc Rh.", "Our list of phases has no other structure of this formula, so none was compared."], "structure": {"cell": {"a": 4.692, "c": 11.495}, "sites": [["Y", "1a", 0, 0, 0], ["Y", "1b", 0, 0, 0.5], ["Y", "2d", "1/3", "2/3", 0.1812], ["Mg", "2d", "1/3", "2/3", 0.6624], ["Rh", "2c", 0, 0, 0.2544], ["Rh", "2d", "1/3", "2/3", 0.4211], ["Rh", "2d", "1/3", "2/3", 0.9129]], "relaxed_in": "r²SCAN", "before_relaxation": {"source": "a calculated one from the Alexandria database", "space_group": "P-3m1", "cell": {"a": 4.722, "c": 11.582}, "sites": [["Y", "1a", 0, 0, 0], ["Y", "1b", 0, 0, 0.5], ["Y", "2d", "1/3", "2/3", 0.1803], ["Mg", "2d", "1/3", "2/3", 0.6629], ["Rh", "2c", 0, 0, 0.2541], ["Rh", "2d", "1/3", "2/3", 0.4211], ["Rh", "2d", "1/3", "2/3", 0.9129]]}}, "values": {"formation_energy_eV_per_atom": -0.768, "energy_above_hull_meV_per_atom": 0, "cohesive_energy_eV_per_atom": 5.15, "band_gap_eV": 0.0, "states_at_fermi_level_per_eV_per_atom": 0.3, "unenhanced_sommerfeld_coefficient_mJ_per_K2_per_mol_of_atoms": 0.72, "density_g_per_cm3": 7.74, "volume_Å3_per_atom": 18.26, "magnetic_order": "none", "dimensions_of_bonding": 3, "is_polar": false, "nearest_neighbours_Å": {"Y–Rh": 2.76, "Mg–Rh": 2.77}, "neighbours": {"Y1": "8 Rh (6 at 2.89 and 2 at 2.92 Å) and 6 Y at 3.42 Å", "Y2": "8 Rh (2 at 2.82 and 6 at 2.86 Å) and 6 Mg at 3.29 Å", "Y3": "8 Rh at 2.76 to 3.08 Å, 3 Mg at 3.25 Å and 3 Y at 3.42 Å", "Mg": "8 Rh (1 at 2.77, 6 at 2.87 and 1 at 2.88 Å) and 6 Y (3 at 3.25 and 3 at 3.29 Å)", "Rh1": "5 Y (1 at 2.82, 3 at 2.84 and 1 at 2.92 Å), 3 Mg at 2.87 Å and 6 Rh at 3.32 Å", "Rh2": "4 Y (1 at 2.76 and 3 at 2.86 Å), 4 Mg (1 at 2.77 and 3 at 2.87 Å) and 6 Rh (3 at 3.26 and 3 at 3.32 Å)", "Rh3": "1 Mg at 2.88 Å, 7 Y (3 at 2.89, 3 at 2.92 and 1 at 3.08 Å) and 6 Rh (3 at 3.32 and 3 at 3.37 Å)"}, "lowest_mixture_of_other_formulas": [{"formula": "Y3MgRh4", "space_group": "R-3m", "share_of_atoms": 0.667, "formation_energy_eV_per_atom": -0.796, "structure_is_from": "Alexandria"}, {"formula": "YMgRh2", "space_group": "Fm-3m", "share_of_atoms": 0.333, "formation_energy_eV_per_atom": -0.704, "structure_is_from": "the Materials Project"}], "energy_above_that_mixture_meV_per_atom": -3}, "notes_on_the_results": {"notes": ["The relaxed crystal is itself among the listed phases, one from Alexandria.", "No lower state came from starting with parallel spins."]}, "run_times": {"relaxation_and_ground_state": ["The learned potential PET-MAD, first guess at the structure, which DFT may not use (12 atoms): 18 s on 4 vCPUs (AMD EPYC).", "r²SCAN single point, 5 runs (12 atoms): from 8 s (144 k-points, light settings) to 24 s (540 k-points) on 4 vCPUs (AMD EPYC), summing to 76 s.", "r²SCAN relaxation (12 atoms, 243 k-points, 4 steps): 7 s on 16 vCPUs (AMD EPYC).", "r²SCAN single point with band energies (12 atoms, 243 k-points, bands at 139 k-points): 11 s on 16 vCPUs (AMD EPYC).", "Together these used 11 vCPU-minutes."]}}